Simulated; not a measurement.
{"formula": "Mn2ZrF8·6H2O", "space_group": "C2/c", "property": "band gap", "method": {"name": "HSE06, without phonons or spin–orbit coupling", "program": "dft"}, "notes": ["Excitations within a partly filled d shell can absorb light far below this gap.", "Coordinates of k are in the reciprocal axes of the conventional cell.", "The remaining notes are on the crystal's structure and ground state.", "r²SCAN+U+rVV10 can choose the wrong magnetic order, or give one to a crystal that really has none."], "values": {"band_gap_eV": 5.52, "gap_type": "direct", "valence_top_at": "zone-boundary point k = (1, 0, 0)", "conduction_bottom_at": "zone-boundary point k = (1, 0, 0)", "least_direct_gap_eV": 5.52, "sizes_of_the_largest_moments_within_atomic_spheres_μB": {"Mn": 4.26}}, "structure": {"cell": {"a": 11.174, "b": 8.061, "c": 12.487, "beta": 111.44}, "sites": [["Mn", "8f", 0.1784, 0.1101, 0.2131], ["Zr", "4e", 0, 0.7652, 0.25], ["O", "8f", 0.0384, 0.2996, 0.1075], ["O", "8f", 0.1868, 0.2231, 0.3678], ["O", "8f", 0.2001, 0.0222, 0.0572], ["H", "8f", 0.0495, 0.3104, 0.0332], ["H", "8f", 0.0624, 0.4075, 0.1463], ["H", "8f", 0.1073, 0.2397, 0.3829], ["H", "8f", 0.1297, 0.0267, 0.982], ["H", "8f", 0.2256, 0.4202, 0.9503], ["H", "8f", 0.2365, 0.325, 0.396], ["F", "8f", 0.0042, 0.0285, 0.8565], ["F", "8f", 0.0883, 0.3202, 0.9189], ["F", "8f", 0.1155, 0.4316, 0.7299], ["F", "8f", 0.1906, 0.1447, 0.7892]], "relaxed_in": "r²SCAN+U+rVV10 (U = 1.7 eV on Mn)", "starting_structure": "a calculated one from the Materials Project"}, "ground_state": {"method": "r²SCAN+U+rVV10", "program": "dft", "energy_above_hull_meV_per_atom": 0, "band_gap_eV": 4.23, "magnetic_order": "antiferromagnetic"}, "notes_on_the_results": {"notes": ["The valence bands are as high at the zone-boundary point k = (0.5, 0.5, 0), to within 0.01 eV."], "on_the_method": {"known_error": "We have no test on such salts of divalent manganese, and in our tests on ten ionic halides without moments, to which it gave 4 to 6 eV, HSE06 was 1.1 to 2.6 eV narrower than the measured band gap."}}, "run_times": {"this_property": ["HSE06 single point with band energies (58 atoms, 15 k-points, bands at 6 k-points, spin-polarised): 2.8 min on 16 vCPUs (AMD EPYC)."]}}